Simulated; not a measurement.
{"formula": "MgCd2ZnO4", "space_group": "Imma", "property": "point defect", "of": {"defect": "Cr on Mg's site"}, "method": {"name": "r²SCAN supercell at one k-point, searched from several starting structures in PBEsol, corrected for its size, and set against HSE06's band edges", "program": "VASP 6.6.1, with our DFT code for the band edges and the permittivity, and pydefect 0.10.1 for the correction", "known_error": "Twenty-nine levels of Ti to Cu, nearly all in tetrahedral semiconductors, were 0.2 eV from measured ones on average, but both in gaps of over 3.5 eV were 0.8 too high; formation energies were 0.5 eV off for Schottky and Frenkel pairs, nearly all in halides, and a like calculation of neutral oxygen vacancies was 0.8 eV off."}, "notes": ["Charges from +4 to 0 were calculated, in a supercell of 96 atoms whose images lie 11.0 Å apart. There, at one mean-value k-point, away from Γ, VASP relaxed 30 defect structures with PBEsol, and then, with r²SCAN, the best at each charge that the defect held. A relaxation stops, often at its first step in the second functional, once it is predicted to gain under 4 meV more in the first or 8 meV in the second, and that gain is counted. One that runs out of steps may have up to 50 meV left. The size correction (after Kumagai and Oba) uses a static permittivity of 17.7 to 18.5 by axis.", "Only the nearest neighbours are listed, so longer bonds may be left out.", "The remaining notes are on the crystal's structure and ground state.", "The gap of an oxide of Zn, Cd, In or tetravalent Sn in r²SCAN is often half the real one."], "caution": "Some of these results are doubtful; see the notes after them.", "values": {"stable_charges": null, "transition_levels": null, "formation_energy_with_fermi_level_at_valence_band_top_eV": null, "formation_energy_with_fermi_level_in_mid_gap_eV": null}, "structure": {"cell": {"a": 6.327, "b": 6.345, "c": 8.975}, "sites": [["Mg", "4c", 0.25, 0.25, 0.25], ["Cd", "4a", 0, 0, 0], ["Cd", "4d", 0.25, 0.25, 0.75], ["Zn", "4b", 0, 0, 0.5], ["O", "8h", 0, 0.0206, 0.2577], ["O", "8i", 0.2314, 0.25, 0.4894]], "relaxed_in": "r²SCAN", "starting_structure": "a calculated one from the Alexandria database"}, "ground_state": {"method": "r²SCAN", "program": "our DFT code", "energy_above_hull_meV_per_atom": 77, "magnetic_order": "none"}, "notes_on_the_results": {"notes": ["The band edges are HSE06's, by our DFT code, 1.9 eV apart. Aligned by the mean electrostatic potential, HSE06's valence-band top lies 0.81 eV below r²SCAN's, and its conduction-band bottom 0.15 eV above r²SCAN's, whose gap is 0.96 eV with the supercell's settings. Unless it is said below, a deep level stays put while those edges move, so its depth changes by that edge's shift.", "The defect's levels aren't settled, since at a charge of 0 a run didn't finish or didn't settle.", "The study goes on without counting those runs of the defect, so none of the numbers below is settled. That leaves no calculated state at a charge of 0, though one there may be stable. It may lie far lower, so any formation energy below may be far too high, and any charge beyond those that were calculated is a guess. As the Fermi level rises through the gap, the defect's charge goes from +3 to +2, then +1, then 0. (+3/+2) lies 0.27 eV above the valence-band top and 1.65 eV below the conduction-band bottom. (+2/+1) lies 0.68 eV above the valence-band top and 1.25 eV below the conduction-band bottom. (+1/0) isn't settled: at a charge of 0, a state that holds its electron may be missing. It isn't known whether the defect can turn negative.", "At a charge of +3, with one unpaired electron and 68% of the atoms' spin on one Cr, it has 6 O at 1.84 to 1.99 Å, where Mg had 6 O at 2.15 Å. At a charge of +2, with two unpaired electrons and 87% of the atoms' spin on one Cr, it has 6 O at 1.94 to 2.03 Å, where Mg had 6 O at 2.15 Å. At a charge of +1, with three unpaired electrons and 98% of the atoms' spin on one Cr, it has 6 O at 2.05 Å, where Mg had 6 O at 2.15 Å.", "Formation energy, not settled: −0.79 eV with the Fermi level in mid-gap (−2.69 eV at the valence-band top and 0.17 eV or less at the conduction-band bottom), under the conditions of growth that favour the defect most, with chemical potentials, counted from the elements at 0 K, of −2.57 eV for Cr and −3.43 eV for Mg, in equilibrium with elemental Cd, solid CdO from the Materials Project, solid MgO from the Materials Project, solid ZnO from the Materials Project and solid ZnCr₂O₄ from the Materials Project. Where the energy is below zero, the defect would form until it had moved the Fermi level. These energies put the crystal 77 meV per atom above its competing phases of other formulas, so it is taken as level with them, which narrows the chemical potentials' range or fixes them.", "At a charge of +2 the defect can capture an electron from the conduction-band bottom, which frees 1.25 eV. Its luminescence isn't settled, since its levels aren't, so these numbers are only for information. The atoms then move, by 1.2 amu^½ Å in mass-weighted distance, and give 0.70 eV to phonons, so the emission peaks at 0.55 eV. Of that relaxation, 0.28 eV is the correction for the cell's size, mostly for the ions' polarisation beyond it. The motion and its forces are only those within the cell. By the forces that set off that motion, the phonons' mean energy is 64 meV, and so the Huang–Rhys factor is 11. That makes the band 0.50 eV wide at half its height in the cold, and 0.54 eV at 300 K. The two states' parabolas cross 0.11 eV up, which is the classical barrier to capture without light. Any error in HSE06's gap passes into these energies.", "At a charge of +2 and 0 at least one starting structure didn't settle, or rearranged the whole cell, and is left out. Where Cr has a partly filled d or f shell, its levels are less sure, since r²SCAN misplaces such a shell. That near the valence-band top, and at so high a charge, (+3/+2) may not lie in the gap at all, given the error of the correction for the cell's size."]}, "run_times": {"this_property": ["Our DFT code, r²SCAN single point (16 atoms, 4×4×4 k-mesh): 14 s on 4 vCPUs (Intel Xeon Platinum 8488C).", "Our DFT code, HSE06 single point with band energies, 2 runs (16 atoms, 75 k-points): 45 s (bands at 3 k-points) and 59 s (bands at 1 k-point) on 16 vCPUs (AMD EPYC).", "Our DFT code, r²SCAN single point with band energies (16 atoms, 5×5×5 k-mesh, bands at 4 k-points): 6 s on 16 vCPUs (AMD EPYC).", "Our DFT code, r²SCAN DFPT Γ-point phonons, permittivity and Born charges with their ground state (16 atoms, 5×5×5 k-mesh, 7×7×7 k-mesh for the density and further k-points of its own for the field's response): 96 s on 16 vCPUs (AMD EPYC).", "pydefect, finite-size charge corrections, 24 runs: 1 to 3 s each on 4 vCPUs, summing to 49 s.", "Its runs, timed or not, include those on the perfect crystal, and any on an element, but not those behind its hull of competing phases."]}}